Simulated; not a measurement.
{"formula": "Bi2(SO4)3", "space_group": "C2/c", "property": "band gap", "method": {"name": "HSE06, without phonons or spin–orbit coupling, but for the values that name the coupling", "program": "dft", "known_error": "In our tests on 56 compounds of Tl, Pb or Bi, HSE06 without spin–orbit coupling missed the measured gap by 0.5 eV on average, and was usually too wide."}, "notes": ["The change that spin–orbit coupling makes to the gap is from HSE06 made self-consistent with it.", "In our tests on 16 gaps under 4 eV, HSE06 with the coupling was 0.2 eV narrower than measured on average, and it can be 1 eV narrower in an ionic crystal.", "Coordinates of k are in the reciprocal axes of the conventional cell.", "The remaining notes are on the crystal's structure and ground state.", "A crystal with this formula and space group has been made, but this one began from another, predicted structure, and needn't have the same arrangement of atoms."], "caution": "The crystal's structure or ground state is in some doubt; see the notes after the results.", "structure": {"cell": {"a": 15.853, "b": 9.142, "c": 8.698, "beta": 125.31}, "sites": [["Bi", "8f", 0.1162, 0.2584, 0.0415], ["S", "4e", 0, 0.4146, 0.25], ["S", "8f", 0.1555, 0.1113, 0.7481], ["O", "8f", 0.0692, 0.2155, 0.6932], ["O", "8f", 0.0711, 0.319, 0.2367], ["O", "8f", 0.0615, 0.4956, 0.9214], ["O", "8f", 0.1108, 0.0291, 0.1541], ["O", "8f", 0.2213, 0.1726, 0.6934], ["O", "8f", 0.2182, 0.0982, 0.9557]], "relaxed_in": "r²SCAN", "starting_structure": "a calculated one from the Materials Project"}, "values": {"band_gap_eV": 5.74, "gap_type": "indirect", "valence_top_at": "zone-boundary point k = (1, 0, 0)", "conduction_bottom_at": "Γ", "least_direct_gap_eV": 5.84, "least_direct_gap_at": "Γ", "band_gap_with_spin_orbit_eV": 4.61, "least_direct_gap_with_spin_orbit_eV": 4.72}, "ground_state": {"method": "r²SCAN", "program": "dft", "energy_above_hull_meV_per_atom": 24, "band_gap_eV": 4.83, "band_gap_with_spin_orbit_eV": 3.73, "magnetic_order": "none"}, "notes_on_the_results": {"notes": ["The remaining notes are on the crystal's structure and ground state.", "The crystal's relaxation moved far from the starting structure.", "The crystal lies 24 meV per atom above another structure of this formula, one from the Materials Project in space group C2/c too but with its atoms arranged differently."]}, "run_times": {"this_property": ["HSE06 single point with band energies (34 atoms, 12 k-points, bands at 3 k-points): 42 s on 16 vCPUs (Intel Xeon).", "HSE06 single point (34 atoms, 2×2×2 k-mesh): 9 s on 16 vCPUs (AMD EPYC).", "HSE06+SOC single point (34 atoms, 2×2×2 k-mesh): 76 s on 16 vCPUs (AMD EPYC).", "Together these used 34 vCPU-minutes."]}}